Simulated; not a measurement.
{"formula": "Zn3TeSe2", "space_group": "Cc", "property": "quasiparticle band gap", "method": {"name": "G₀W₀ from r²SCAN, without phonons or spin–orbit coupling, but for the values that name the coupling", "program": "dft", "known_error": "In our tests on 16 semiconductors with heavy atoms, none an oxide, G₀W₀ from r²SCAN missed the measured band gap by 0.2 eV on average without spin–orbit coupling, and by 0.13 with it."}, "notes": ["For the gap with spin–orbit coupling, each band edge is moved as the coupling moves it in r²SCAN.", "The DFT code gives the quasiparticle levels, and our own scripts extrapolate them in plane waves and k-points and interpolate them onto a denser mesh of k-points."], "values": {"band_gap_eV": 2.55, "gap_type": "direct", "valence_top_at": "Γ", "conduction_bottom_at": "Γ", "least_direct_gap_eV": 2.55, "numerical_error_eV": 0.07, "quasiparticle_weight_at_valence_top": 0.78, "quasiparticle_weight_at_conduction_bottom": 0.8, "gap_between_the_same_states_in_r²SCAN_eV": 1.77, "gap_between_the_same_states_with_bare_exchange_eV": 8.1, "band_gap_with_spin_orbit_eV": 2.39, "least_direct_gap_with_spin_orbit_eV": 2.39}, "structure": {"cell": {"a": 7.088, "b": 12.278, "c": 7.086, "beta": 109.43}, "sites": [["Zn", "4a", 0, 0.0824, 0], ["Zn", "4a", 0.0215, 0.2409, 0.5016], ["Zn", "4a", 0.0264, 0.4066, 0.0202], ["Te", "4a", 0.3911, 0.0853, 0.1315], ["Se", "4a", 0.39, 0.2541, 0.6326], ["Se", "4a", 0.3912, 0.4172, 0.1319]], "relaxed_in": "r²SCAN+rVV10", "starting_structure": "a calculated one from the Alexandria database"}, "ground_state": {"method": "r²SCAN+rVV10", "program": "dft", "energy_above_hull_meV_per_atom": 14, "band_gap_eV": 1.73, "band_gap_with_spin_orbit_eV": 1.57, "magnetic_order": "none"}, "notes_on_the_results": {"notes": ["G₀W₀ starts from r²SCAN without rVV10, whose gap on this structure is 1.77 eV.", "On 24 k-points, with the screening and the empty bands cut off at 100 eV, G₀W₀'s gap is an unconverged 2.54 eV. Extrapolating the mesh, from 8 and 24 points, changes that by +0.06 eV. Extrapolating the basis, by runs with harder PAW files and cutoffs of up to 260 eV on a coarser mesh, and by a remainder that is fitted to higher cutoffs in small cells, changes it by −0.05 eV. The numerical error is about ±0.07 eV, mostly from the k-mesh."]}, "run_times": {"this_property": ["G₀W₀@r²SCAN quasiparticle energies with their ground state (12 atoms, 2×2×2 k-mesh, 744 bands, 100 eV screening cutoff): 40 s on 4 vCPUs (AMD EPYC).", "G₀W₀@r²SCAN quasiparticle energies with their ground state (12 atoms, 24 k-points, 744 bands, 100 eV screening cutoff): 36 s on 16 vCPUs (AMD EPYC).", "G₀W₀@r²SCAN quasiparticle energies with their ground state, 2 runs (12 atoms, 4 k-points): 12 s (744 bands, 100 eV screening cutoff) and 22 s (818 bands, 105 eV screening cutoff) on 4 vCPUs (AMD EPYC).", "G₀W₀@r²SCAN quasiparticle energies with their ground state (12 atoms, 4 k-points, 1,507 bands, 165 eV screening cutoff): 18 s on 16 vCPUs (AMD EPYC).", "G₀W₀@r²SCAN quasiparticle energies with their ground state (12 atoms, 4 k-points, 2,876 bands, 260 eV screening cutoff): 47 s on 60 vCPUs (AMD EPYC).", "r²SCAN+rVV10 single point with band energies (12 atoms, 36 k-points, bands at 6 k-points): 10 s on 4 vCPUs (AMD EPYC 9R45).", "r²SCAN single point (12 atoms, 36 k-points): 19 s on 4 vCPUs (Intel Xeon Platinum 8259CL).", "r²SCAN single point (12 atoms, 135 k-points): 13 s on 16 vCPUs (Intel Xeon).", "r²SCAN single point with band energies (12 atoms, 36 k-points, bands at 64 k-points): 9 s on 16 vCPUs (AMD EPYC).", "r²SCAN single point with band energies (12 atoms, 36 k-points, bands at 5 k-points): 10 s on 4 vCPUs (AMD EPYC).", "r²SCAN+SOC single point with band energies (12 atoms, 36 k-points, with a search for the band edges over many further k-points): 31 s on 16 vCPUs (Intel Xeon).", "Together these used 83 vCPU-minutes."]}}